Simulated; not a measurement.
{"formula": "Li4FeO4", "space_group": "P-1", "property": "refractive index and optical absorption", "method": {"name": "r²SCAN+U by independent particles, moved to HSE06's gap, without excitons, local fields, phonons or spin–orbit coupling", "program": "dft", "known_error": "We have no test on magnets, and in our tests on 54 other crystals with direct gaps over 1.2 eV, it missed the refractive index measured below the gap by 3% on average."}, "notes": ["HSE06 can hold up moments and open a false gap in a compound that is really a metal, as many with one d electron or a mixed valence are.", "The onsets share the error of HSE06's gap. In our tests on 44 magnetic insulators of 3d metals, HSE06 missed the measured gap, mostly an edge of absorption, by 0.7 eV on average, and was usually too wide.", "The remaining notes are on the crystal's structure and ground state.", "In our tests on oxides, the gap in r²SCAN with a U missed measured ones by 0.5 eV on average, and was about as often too wide as too narrow.", "r²SCAN+U can choose the wrong magnetic order, or give one to a crystal that really has none."], "caution": "Some of these results are doubtful; see the notes after them.", "values": {"refractive_index_at_long_wavelengths": 2.06, "electronic_permittivity": 4.27, "refractive_index_at_589_nm": 2.59, "refractive_index_at_589_nm_by_polarisation": {"at 52° from a": 2.17, "at 38° from c": 2.46, "at 14° from b": 2.93}, "birefringence_at_long_wavelengths": 0.253, "birefringence_at_589_nm": 0.763, "abbe_number": null, "onset_of_direct_absorption_at_1_per_μm_eV": 1.9, "onset_above_band_gap_eV": 0.08, "onset_of_direct_absorption_at_10_per_μm_eV": 2.05, "direct_absorption_at_589_nm_per_μm": 14, "efficiency_of_an_ideal_solar_cell_0.5_μm_thick_by_direct_absorption_percent": 23.6}, "structure": {"cell": {"a": 5.035, "b": 5.299, "c": 7.683, "alpha": 70.61, "beta": 77.6, "gamma": 65.78}, "sites": [["Li", "2i", 0.1902, 0.3301, 0.2917], ["Li", "2i", 0.2484, 0.5604, 0.9327], ["Li", "2i", 0.2517, 0.7386, 0.4991], ["Li", "2i", 0.2548, 0.0283, 0.0785], ["Fe", "2i", 0.239, 0.1036, 0.7243], ["O", "2i", 0.0043, 0.9395, 0.6925], ["O", "2i", 0.071, 0.3388, 0.8707], ["O", "2i", 0.3234, 0.3303, 0.5099], ["O", "2i", 0.4736, 0.8073, 0.8912]], "relaxed_in": "r²SCAN+U (U = 2.5 eV on Fe)", "starting_structure": "a calculated one from the Alexandria database"}, "ground_state": {"method": "r²SCAN+U", "program": "dft", "energy_above_hull_meV_per_atom": 64, "magnetic_order": "antiferromagnetic"}, "notes_on_the_results": {"notes": ["Every transition is moved up by 1.26 eV, which makes the least direct gap 1.90 eV, as in HSE06. The band gap in HSE06 is 1.81 eV, and without phonons nothing is absorbed between the two.", "The transition across r²SCAN+U's least direct gap is weak: its Kane energy 2|p|²/m is 0.09 eV, as a mean over polarisations. No transition at that point up to 3.0 eV higher has a mean Kane energy of 1 eV.", "Some polarisation reaches 1 per μm at 1.90 eV, and at 2.10 eV all of them do, a spread of 0.21 eV. The first polarisation lies at 27° from c and the last at 43° from a, 88° apart.", "Up to 9 eV, the mean ε₂, smoothed by 0.1 eV, has peaks of 3.2 at 2.2 eV, 2.1 at 3.2 eV, 3.7 at 5.5 eV and 3.0 at 7.6 eV.", "Light of 589 nm lies above the direct gap, so the index there is the real part of a complex one, which we haven't tested and which can change fast with the wavelength. The mean index doesn't rise from 656 nm to 486, where it is 2.60 and 1.82, so it has no Abbe number.", "The mean indices, the absorption, its onsets and the efficiency are from n and k averaged over the three principal polarisations, whose permittivities are the eigenvalues of the complex tensor. The electronic permittivity is the mean of those eigenvalues in the static limit, and so needn't be the mean index squared. At 589 nm the three polarisations have indices of 2.21, 2.56 and 3.01, and coefficients 4πk/λ of 2.9, 2.2 and 37 per μm. The principal polarisations aren't all linear here, so their indices differ from those of linear ones, which give the birefringence. The onsets that are given for single polarisations are for linear ones, which needn't be these. Where the polarisations differ much, a real film or powder can be far from their mean, depending on its grains' size and orientation.", "Sunlight (AM1.5G) offers 19.3 mA/cm² above the band gap of 1.81 eV, of which a film 500 nm thick on a mirror, with no reflection at its front, absorbs 17.0 by direct transitions. With only the radiative loss of a perfect absorber with that gap, a film's efficiency would be 23.6%. That is as uncertain as the absorption near the edge.", "The shift exceeds the gap that it corrects, so the strength of the absorption near the edge is uncertain. Where that absorption is strong, the index is uncertain too, even at long wavelengths. In a magnet one shift for all transitions is crude, and those within an ion's own shell, which colour many such crystals, are missing."]}, "run_times": {"this_property": ["HSE06 single point with band energies (36 atoms, 24 k-points, bands at 4 k-points, spin-polarised): 1.9 min on 16 vCPUs (Intel Xeon).", "r²SCAN+U single point with independent-particle optics (36 atoms, 128 k-points, 64-point k-mesh for the optics, 211 bands, k·p interpolation between the k-points, spin-polarised): 2.5 min on 16 vCPUs (Intel Xeon).", "r²SCAN+U single point with independent-particle optics (36 atoms, 128 k-points, 1 k-point for the optics, 64 empty bands, spin-polarised): 2.8 min on 16 vCPUs (Intel Xeon).", "Together these used 1.9 vCPU-hours."]}}